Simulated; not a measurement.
{"formula": "CdS", "space_group": "P6_3mc", "property": "the optical frequencies, with the atoms that move in each", "method": {"name": "lattice dynamics at Γ, starting from the crystal as relaxed in rVV10", "program": "VASP 6.6.1", "run_in": "rVV10", "as_run": ["VASP calculated the vibrations at Γ from displacements in rVV10, for the relaxed crystal."], "in_general": "The harmonic frequencies at the zone centre of the primitive cell are calculated in the ground state's own method and magnetic order, for a metal or an insulator. They leave out the longitudinal shift, anharmonicity and the rest of the zone, so they can't show that a crystal is stable. Against 15 or more crystals' measurements, r²SCAN's and HSE06's highest frequency was typically 2 or 3% off, more if soft. Our DFT code gives the force constants, or VASP the forces on displaced atoms, from which our own scripts take them. The scripts impose the crystal's symmetry and the acoustic sum rule, and find the modes."}, "notes": ["VASP calculated the vibrations at Γ from displacements in rVV10, for the relaxed crystal."], "values": {"lowest_optical_vibration_at_Γ_in_cm⁻¹": 38, "highest_vibration_at_Γ_without_the_longitudinal_shift_in_cm⁻¹": 283}, "structure": {"cell": {"a": 4.2, "c": 6.846}, "sites": [["Cd", "2b", "1/3", "2/3", 0], ["S", "2b", "1/3", "2/3", 0.376]], "relaxed_in": "rVV10", "starting_structure": "a measured one from the Crystallography Open Database"}, "notes_on_the_results": {"notes": ["Optical vibrations at Γ in cm⁻¹, each with the element that has the largest share of its kinetic energy: 38 (×2, 83% Cd), 129 (97% Cd), 218 (78% S), 224 (×2, 78% S), 236 (×2, 83% S), 283 (97% S). In a polar crystal these are the transverse frequencies.", "Each element's frequency in cm⁻¹, if one of its atoms moved in every primitive cell, all in step, with the other atoms held, as a root mean square over sites and directions: Cd 110 and S 219. The root mean square of all the frequencies at Γ, with the three acoustic ones as zero, is 173 cm⁻¹."]}, "run_times": {"this_calculation": ["VASP, rVV10 forces in one displaced cell for Γ phonons, 8 runs (4 atoms): from 58 s (320 k-points) to 2.6 min (1,152 k-points) on 16 vCPUs, summing to 14 min."]}}